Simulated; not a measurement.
{"formula": "C11H11NO6", "space_group": "P-1", "property": "effective masses", "method": {"name": "r²SCAN+rVV10 without spin–orbit coupling or phonons, as the bare bands' conductivity masses, averaged over each edge's carriers at 300 K", "program": "The DFT code and BoltzTraP2 26.3.1"}, "notes": ["A carrier's mass is the harmonic mean over directions.", "The distance to the next band is the least at one k-point, among the states within 0.1 eV of the edge.", "Values are capped at 50 mₑ. A heavier mass is only rough, and the interpolation's noise can make it far too light.", "Coordinates of k are in the reciprocal axes of the conventional cell.", "The remaining notes are on the crystal's structure and ground state.", "In a crystal of molecules, the gap in r²SCAN+rVV10 was typically 35 to 45% narrower than by G₀W₀ in our tests."], "values": {"electron_mass_mₑ": 8.9, "electron_masses_by_direction_mₑ": {"at 11° from [101]": 4.6, "at 21° from [1−10]": 13, "at 22° from [110]": 22}, "electron_density_of_states_mass_mₑ": 9.6, "effective_density_of_conduction_states_at_300_K_per_cm3": 7.5e+20, "conduction_bottom_at": "zone-boundary point k = (0.5, 0.5, 0)", "distance_to_the_next_conduction_band_eV": 0.01, "hole_mass_mₑ": 4.3, "hole_masses_by_direction_mₑ": {"along a": 1.5, "at 13° from [01−1]": "over 50", "at 16° from [1−1−1]": "over 50"}, "hole_density_of_states_mass_mₑ": 6.6, "effective_density_of_valence_states_at_300_K_per_cm3": 4.2e+20, "valence_top_at": "zone-boundary point k = (0, 0.5, 0.5)", "distance_to_the_next_valence_band_eV": 0.05}, "structure": {"cell": {"a": 6.467, "b": 7.377, "c": 11.648, "alpha": 78.34, "beta": 77.59, "gamma": 76.06}, "sites": [["C", "2i", 0.0043, 0.1297, 0.2605], ["C", "2i", 0.0537, 0.36, 0.7576], ["C", "2i", 0.0516, 0.8827, 0.8463], ["C", "2i", 0.082, 0.7549, 0.5463], ["C", "2i", 0.1503, 0.7778, 0.6526], ["C", "2i", 0.2548, 0.3436, 0.9], ["C", "2i", 0.2608, 0.8032, 0.8671], ["C", "2i", 0.2785, 0.2637, 0.7073], ["C", "2i", 0.362, 0.7055, 0.6747], ["C", "2i", 0.4083, 0.2418, 0.8065], ["C", "2i", 0.4183, 0.7163, 0.7803], ["H", "2i", 0.0686, 0.0463, 0.088], ["H", "2i", 0.0771, 0.5241, 0.0835], ["H", "2i", 0.1658, 0.6452, 0.4053], ["H", "2i", 0.2148, 0.0848, 0.3566], ["H", "2i", 0.2737, 0.1312, 0.6812], ["H", "2i", 0.3369, 0.3536, 0.626], ["H", "2i", 0.4561, 0.743, 0.9796], ["H", "2i", 0.4185, 0.3419, 0.2034], ["H", "2i", 0.46, 0.0945, 0.8457], ["H", "2i", 0.4827, 0.6387, 0.6074], ["H", "2i", 0.4461, 0.6995, 0.2208], ["O", "2i", 0.1045, 0.1827, 0.4741], ["O", "2i", 0.1109, 0.5983, 0.2855], ["O", "2i", 0.2068, 0.0543, 0.278], ["O", "2i", 0.2322, 0.6568, 0.4726], ["O", "2i", 0.2931, 0.3701, 0.9938], ["O", "2i", 0.3071, 0.8131, 0.9728], ["N", "2i", 0.0564, 0.402, 0.8672]], "relaxed_in": "r²SCAN+rVV10", "starting_structure": "a measured one from the Crystallography Open Database"}, "ground_state": {"method": "r²SCAN+rVV10", "program": "dft", "energy_above_hull_meV_per_atom": 160, "magnetic_order": "none"}, "notes_on_the_results": {"notes": ["Holes, whose edge lies at the zone-boundary point k = (0, 0.5, 0.5): 1.46 mₑ along a, 76 at 13° from [01−1] and 130 at 16° from [1−1−1], with a harmonic mean of 4.25. Their density-of-states mass, with all bands and valleys, is 6.57 mₑ. At the edge's own wavevector, the next band lies 0.10 eV lower. Among the states within 0.1 eV of the edge, that vertical distance falls to about 0.05 eV.", "The remaining notes are on the crystal's structure and ground state.", "Its volume ends 6% smaller than in the measured structure from which it began. The calculation leaves out thermal and zero-point expansion."], "on_the_method": {"known_error": "We have no test on crystals of molecules or on bands as narrow as its electrons' and holes', whose masses depend strongly on the functional, and whose real carriers often hop as small polarons."}}, "run_times": {"this_property": ["r²SCAN+rVV10 single point with band energies, 5 runs (58 atoms, 18 k-points): from 17 s (bands at 34 k-points) to 81 s (bands at 320 k-points) on 16 vCPUs, summing to 3.3 min.", "BoltzTraP2, band interpolation and Boltzmann transport (58 atoms, 6 bands, 355 irreducible k-points): 7 s on 4 vCPUs (AMD EPYC).", "Together these used 53 vCPU-minutes."]}}